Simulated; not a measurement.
{"formula": "Y3NiRh2", "space_group": "P4/mmm", "property": "Bader charges", "method": {"name": "r²SCAN, with Bader's analysis of the density", "program": "our DFT code", "known_error": "In our tests on over 100 crystals, our DFT code's and VASP's mean charges of an element differed by 0.01 e in the median, and by about 0.3 e at most, in perchlorates, where our DFT code's match a calculation with all the electrons."}, "notes": ["Sites are numbered by element in the order of the structure's list, and are given only where an element's atoms differ by 0.05 e or more.", "A Bader charge is not an oxidation state: in a salt it's usually smaller, and in an alloy it also counts how the atoms share the space.", "Our own script averages the atoms' charges, and gives any maximum of the density on a bond between two like atoms of a non-metal or metalloid to those atoms.", "Electrons between the atoms, as in an electride, count as an atom's unless the density has a maximum there."], "structure": {"cell": {"a": 3.386, "c": 10.304}, "sites": [["Y", "1a", 0, 0, 0], ["Y", "2g", 0, 0, 0.3356], ["Ni", "1d", 0.5, 0.5, 0.5], ["Rh", "2h", 0.5, 0.5, 0.1685]], "relaxed_in": "r²SCAN", "starting_structure": "a calculated one from the Alexandria database"}, "values": {"mean_charges_e": {"Y": 1.57, "Ni": -1.43, "Rh": -1.65}, "charges_of_unlike_sites_e": {"Y1": 1.61, "Y2": 1.56}, "mean_basin_volumes_Å3": {"Y": 14.9, "Ni": 22.5, "Rh": 25.5}}, "ground_state": {"method": "r²SCAN", "program": "our DFT code", "energy_above_hull_meV_per_atom": 24, "magnetic_order": "none"}, "run_times": {"this_property": ["Our DFT code, r²SCAN single point with Bader charges (6 atoms, 726 k-points): 25 s on 4 vCPUs (Intel Xeon)."]}}